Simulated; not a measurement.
{"formula": "Rb2PaI5F", "space_group": "I4mm", "property": "effective masses", "method": {"name": "r²SCAN+rVV10 without spin–orbit coupling or phonons, as the bare bands' conductivity masses, averaged over each edge's carriers at 300 K", "program": "The DFT code and BoltzTraP2 26.3.1"}, "notes": ["A carrier's mass is the harmonic mean over directions.", "The distance to the next band is the least at one k-point, among the states within 0.1 eV of the edge.", "The moments are held in their order, which a real crystal may have lost at 300 K. Another order, even of nearly the same energy, can halve or double a heavy mass.", "Values are capped at 50 mₑ. A heavier mass is only rough, and the interpolation's noise can make it far too light.", "In reality an actinide's 5f bands are much changed by spin–orbit coupling and by correlation, which are left out, so the figures for any edge that is made of them are only a rough guide.", "The remaining notes are on the crystal's structure and ground state.", "Few compounds of Pa have been made, so a missing competing phase is likelier than usual.", "A partly filled 5f shell has several states in r²SCAN, and a calculation can end in one that is up to 0.1 eV per atom above the lowest, with another gap and another ranking of the magnetic orders.", "r²SCAN puts the filled 5f levels of protactinium too high and the empty ones too low, so the real gap may be much wider than r²SCAN's, as it was by 1.5 to 2 eV in our tests of three dioxides.", "With spin–orbit coupling a gap in r²SCAN+rVV10 is usually too narrow, so it needn't be nearer the real one than the gap without.", "r²SCAN+rVV10 can choose the wrong magnetic order, or give one to a crystal that really has none."], "caution": "Some of these results are doubtful; see the notes after them.", "values": {"electron_mass_mₑ": 7.6, "electron_masses_by_direction_mₑ": {"in the ab plane": 5.1, "along c": "over 50"}, "electron_density_of_states_mass_mₑ": 12, "effective_density_of_conduction_states_at_300_K_per_cm3": 9.8e+20, "distance_to_the_next_conduction_band_of_its_spin_eV": 0.0, "hole_mass_mₑ": "over 50", "hole_masses_by_direction_mₑ": {"in the ab plane": "over 50", "along c": "over 50"}, "hole_density_of_states_mass_mₑ": 20, "effective_density_of_valence_states_at_300_K_per_cm3": 2.3e+21, "distance_to_the_next_valence_band_of_its_spin_eV": 1.48}, "structure": {"cell": {"a": 8.548, "c": 10.623}, "sites": [["Rb", "4b", 0, 0.5, 0], ["Pa", "2a", 0, 0, 0.2402], ["I", "2a", 0, 0, 0.5208], ["I", "8c", 0.253, 0.253, 0.2535], ["F", "2a", 0, 0, 0.0463]], "relaxed_in": "r²SCAN+rVV10", "starting_structure": "a calculated one from the Alexandria database"}, "ground_state": {"method": "r²SCAN+rVV10", "program": "dft", "energy_above_hull_meV_per_atom": 68, "magnetic_order": "antiferromagnetic", "kind_of_order_is_decided_in_this_method": false}, "notes_on_the_results": {"notes": ["Electrons: 5.07 mₑ in the ab plane and 430 along c, with a harmonic mean of 7.56. Their density-of-states mass, with all bands and valleys, is 11.5 mₑ. At the edge's own wavevector, the next band of its spin lies 0.15 eV higher. Among the states within 0.1 eV of the edge, that vertical distance falls to zero.", "Holes: 2700 mₑ in the ab plane and over 84000 along c, with a harmonic mean of 4000. Their density-of-states mass, with all bands and valleys, is 20.4 mₑ. At the edge's own wavevector, the next band of its spin lies 1.50 eV lower. Among the states within 0.1 eV of the edge, that vertical distance falls to about 1.48 eV.", "The gap of these bands, 1.13 eV, is well under HSE06's, 3.10, so their edges may be other states than the real ones, or have other shapes.", "The magnetic cell is twice as large as the crystal's primitive cell. That folds the bands, so the next band can be the same one, brought from another wavevector.", "The remaining notes are on the crystal's structure and ground state.", "The ground state's moments on protactinium are the spins alone, without the orbital moments that spin–orbit coupling brings. The real moments on protactinium, and their order, may be quite different, or they may vanish.", "The magnetic order is undecided, since the lowest states are too close to rank with confidence. The spins lie 8.0 Å or more apart and hardly couple, so they would be paramagnetic at all but the lowest temperatures."], "on_the_method": {"known_error": "We have no test on magnets or on bands as narrow as its electrons' and holes', whose masses depend strongly on the functional, and whose real carriers often hop as small polarons."}}, "run_times": {"this_property": ["r²SCAN+rVV10 single point with band energies, 6 runs (18 atoms, 54 k-points, spin-polarised): from 41 s (bands at 2 k-points) to 6.7 min (bands at 320 k-points) on 16 vCPUs (Intel Xeon), summing to 18 min.", "BoltzTraP2, band interpolation and Boltzmann transport (18 atoms, 10 bands, 154 irreducible k-points): 3 s on 4 vCPUs (AMD EPYC).", "Together these used 4.7 vCPU-hours."]}}